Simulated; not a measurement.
{"material": "amorphous SiO₂/largely crystalline HfO₂ with an oxide layer of Rb, at 10.9×10¹⁴ cations/cm²", "family": "thinner and thicker dipole layers between amorphous silica and largely crystalline hafnia", "design": {"dopant": "Rb", "codopant": null, "share": 50, "cations": 12}, "added_cations_1e14_per_cm2": {"Rb": 10.88}, "method": "Learned potentials made this structure. NEP89 quenched the two films, and PET-MAD relaxed them, and then, with every mass set to 25 u, melted the middle of the stack at 5000 K, held it at 3200 K for 4.5 ps, cooled it to 1400 K in 9 ps and then to 100 K, and relaxed it. r²SCAN at 500 eV (PAW, Γ point, dipole correction) then relaxed it for up to 12 steps, towards 0.12 eV/Å. Atoms tagged 0 stayed where the potentials put them, and those tagged 2 moved as one body. The undoped stacks' and crystalline oxides' values were calculated beforehand in the DFT code, with the same PAW files. A threshold shift is the vacuum step of a blank, which is the same stack with a layer of HfO₂, less this stack's. The blank's layer has as many cations as this one. What HSE06 adds to the blank is taken from a blank with eight. No cell was tested for whether bonds still join the silica to the hafnia.", "check_against_measurements": "At this dose the method failed its check. With La, Al and Y, mean shifts from the blank were 0.37 V off, where predicting no shift gives 0.29, though the three came out in the measured order. From the stack with no layer, which wasn't the check's zero, they were 0.20 V off. The measured values were interpolated or scaled from other doses, and the other elements and quantities are unchecked at this one. No measured shift was compared for Rb.", "limits": "There is no silicon channel, gate metal or fixed charge, and the layer was put at the interface by hand. The potentials have no explicit long-range electrostatics. PET-MAD's energies favour large dipoles more than r²SCAN's do, so it probably exaggerates differences between layers. The slab's free faces can set its gap. The melt's height is fixed by an assumed volume for each oxide, which the added thickness mostly repeats.", "note": "This is one small glass. Its step scatters from glass to glass by 0.6 to 1.2 V, depending on the layer, so only the mean of many is a prediction. A state's shares are as the DFT code divides it among the atoms, and another division would give other shares.", "zero_of_the_shifts": "The blank only adds HfO₂ to HfO₂, which should shift nothing, yet its vacuum step lies 0.41 ± 0.05 V from that of the stack with no layer, for an unknown cause. So the zero of these shifts is unsure by about that much, and those from the blank were mostly more negative than the measured ones.", "threshold_shift_of_all_cells_V": {"mean": -2.973, "standard_error": 0.124, "cells": 98, "mean_from_the_stack_with_no_layer": -2.576}, "r2SCAN": {"vacuum_step_hafnia_less_silica_eV": 2.602, "slab_gap_eV": 0.332, "highest_filled_state_shares": {"O": 0.95, "Si": 0.0, "Hf": 0.04, "Rb": 0.0}, "lowest_empty_state_shares": {"O": 0.51, "Si": 0.48, "Hf": 0.0, "Rb": 0.01}, "threshold_shift_V": -4.378, "largest_force_left_eV_per_angstrom": 0.111, "dopants": {"Rb": {"effective_coordination_number": 4.65, "oxygen_bond_angstrom": 2.839, "share_of_its_oxygens_on_Si": 0.68, "share_of_its_oxygens_on_Hf": 0.43}}, "Si_O_Si_bridges": 41, "oxygens_on_one_Si": 13, "O_O_bonds": 0}, "structure_from_the_learned_potentials": {"cell_angstrom": [10.5, 10.5, 31.0], "elements": "O Si O Si O O O O O O Si O Si O O O O Si O Si O O O Si O O Si O O O O Si Si Si O O Si O Si O O O O O O O Si Si Si O Si O Si Si O Si O O O O Si O Si Si O O O O O O Si O O Hf O O O O O O O Hf O O Hf O O Hf Hf Hf Hf O O O O O Hf O O O O O Hf O Hf Hf Hf O Hf O Hf Hf O O O Hf O Hf Hf O O O O Hf O O O O O O Hf O O Hf O O Hf O O Hf Hf O O O Rb O Rb Rb Rb Rb Rb Rb Rb Rb Rb O O O Rb O O Rb", "tags": "100011000101101101011011100110011111000111001110001001111000010000000100112112122211122211122211212112212121122112112112212212222112221121122211111111111111111111", "positions_angstrom": [[1.626, 3.952, 9.72], [8.499, 0.38, 6.57], [6.005, 5.307, 8.162], [9.253, 5.872, 7.105], [2.8, 7.796, 12.593], [6.884, 3.438, 10.052], [2.183, 1.842, 8.35], [8.112, 10.235, 8.013], [0.698, 2.908, 6.43], [6.828, 9.77, 12.348], [9.8, 2.844, 7.277], [0.747, 9.042, 18.164], [1.126, 2.363, 9.492], [5.594, 0.103, 7.543], [8.102, 6.404, 13.258], [6.925, 1.309, 14.014], [1.512, 9.627, 8.019], [6.234, 9.142, 11.007], [10.091, 1.973, 8.614], [8.288, 7.153, 9.777], [4.341, 3.971, 9.86], [7.318, 10.379, 5.558], [5.938, 0.056, 10.117], [2.939, 4.55, 10.588], [6.615, 3.549, 12.802], [7.854, 5.862, 6.272], [1.434, 7.113, 6.256], [4.004, 5.257, 15.709], [7.289, 6.141, 10.571], [1.994, 0.681, 5.99], [9.397, 4.352, 7.643], [9.944, 8.654, 17.22], [5.268, 4.669, 16.475], [8.457, 5.938, 11.828], [4.97, 3.898, 17.856], [2.727, 8.616, 9.978], [5.011, 2.874, 6.355], [5.503, 6.865, 6.054], [4.252, 7.87, 6.062], [7.341, 8.612, 9.809], [5.006, 8.151, 11.136], [1.193, 1.54, 10.819], [9.069, 6.907, 8.368], [4.816, 9.271, 5.346], [9.432, 7.05, 10.956], [3.206, 6.178, 10.428], [7.578, 3.267, 11.509], [2.5, 8.381, 8.411], [2.096, 2.129, 6.746], [8.59, 2.023, 6.547], [3.36, 7.633, 11.147], [5.71, 4.23, 5.774], [5.738, 3.947, 9.038], [7.835, 0.575, 12.845], [8.833, 4.33, 11.611], [7.113, 2.969, 14.341], [8.612, 3.262, 14.681], [1.685, 7.072, 7.875], [0.053, 6.23, 6.137], [9.991, 10.393, 6.264], [1.025, 9.971, 6.489], [2.869, 4.135, 12.109], [6.66, 10.376, 8.725], [6.28, 5.552, 6.561], [3.852, 8.416, 7.529], [5.303, 1.534, 5.473], [3.381, 3.003, 6.321], [5.571, 2.79, 7.899], [1.128, 8.597, 5.661], [6.037, 3.525, 15.431], [5.718, 0.02, 5.92], [2.946, 6.941, 5.57], [1.226, 10.467, 21.916], [8.42, 9.183, 20.511], [6.458, 9.148, 23.834], [2.652, 8.059, 20.344], [8.469, 8.254, 18.17], [6.456, 3.901, 23.835], [8.122, 5.197, 22.026], [8.208, 3.575, 25.646], [8.208, 8.826, 25.647], [4.706, 5.016, 24.128], [8.179, 2.536, 21.872], [4.751, 7.761, 21.697], [9.979, 1.532, 21.428], [9.957, 9.149, 23.83], [1.214, 1.133, 25.593], [8.206, 10.264, 24.12], [4.709, 3.932, 19.978], [2.96, 1.508, 21.39], [8.144, 3.947, 20.374], [9.96, 1.175, 23.639], [4.708, 1.133, 25.593], [2.954, 3.902, 23.836], [6.524, 2.855, 19.88], [10.285, 8.145, 20.613], [4.708, 10.263, 24.121], [4.714, 10.5, 21.96], [1.205, 3.573, 25.654], [1.228, 5.662, 21.903], [3.391, 5.46, 19.784], [6.457, 6.425, 23.644], [2.956, 7.679, 25.225], [4.824, 5.212, 21.935], [2.956, 2.426, 25.22], [6.47, 6.639, 21.597], [9.957, 2.429, 25.221], [3.275, 2.628, 19.683], [6.628, 7.203, 18.36], [1.203, 8.826, 25.648], [1.207, 5.014, 24.128], [9.863, 6.419, 21.491], [4.73, 2.561, 21.69], [2.96, 1.179, 23.633], [8.243, 7.707, 21.914], [3.108, 6.445, 21.454], [4.703, 3.573, 25.649], [4.734, 9.247, 20.292], [1.234, 9.479, 20.065], [9.96, 3.898, 23.834], [8.2, 1.136, 25.591], [6.531, 5.611, 19.746], [1.213, 6.386, 25.597], [1.206, 10.265, 24.12], [1.212, 2.498, 21.5], [2.962, 6.429, 23.641], [2.956, 9.154, 23.838], [9.957, 6.425, 23.644], [8.209, 6.385, 25.599], [5.06, 8.376, 18.287], [6.416, 1.422, 21.489], [6.455, 1.176, 23.635], [4.708, 8.823, 25.647], [6.458, 7.677, 25.225], [10.385, 7.383, 16.32], [8.184, 10.485, 21.991], [9.957, 7.681, 25.223], [6.65, 8.14, 20.182], [9.87, 0.094, 19.962], [6.455, 2.428, 25.218], [8.209, 5.015, 24.126], [4.707, 6.382, 25.603], [9.419, 5.473, 19.81], [3.069, 0.028, 19.861], [9.054, 5.118, 16.596], [9.239, 10.466, 13.129], [5.211, 5.891, 13.319], [3.946, 1.629, 11.766], [10.334, 9.836, 10.457], [2.71, 7.035, 17.596], [4.192, 1.216, 17.59], [0.78, 9.184, 14.248], [8.195, 1.27, 17.72], [7.704, 8.487, 14.926], [1.168, 4.056, 19.079], [6.366, 5.914, 16.792], [9.523, 2.715, 19.738], [7.988, 1.691, 11.605], [1.828, 5.695, 14.165], [6.4, 0.075, 19.954], [9.512, 9.899, 16.326], [0.239, 2.542, 13.114]]}, "structure_after_r2SCAN": {"cell_angstrom": [10.5, 10.5, 31.0], "elements": "O Si O Si O O O O O O Si O Si O O O O Si O Si O O O Si O O Si O O O O Si Si Si O O Si O Si O O O O O O O Si Si Si O Si O Si Si O Si O O O O Si O Si Si O O O O O O Si O O Hf O O O O O O O Hf O O Hf O O Hf Hf Hf Hf O O O O O Hf O O O O O Hf O Hf Hf Hf O Hf O Hf Hf O O O Hf O Hf Hf O O O O Hf O O O O O O Hf O O Hf O O Hf O O Hf Hf O O O Rb O Rb Rb Rb Rb Rb Rb Rb Rb Rb O O O Rb O O Rb", "tags": "100011000101101101011011100110011111000111001110001001111000010000000100112112122211122211122211212112212121122112112112212212222112221121122211111111111111111111", "positions_angstrom": [[1.601, 3.898, 9.728], [8.499, 0.38, 6.57], [6.005, 5.307, 8.162], [9.253, 5.872, 7.105], [2.782, 7.808, 12.582], [6.85, 3.24, 9.988], [2.183, 1.842, 8.35], [8.112, 10.235, 8.013], [0.698, 2.908, 6.43], [6.999, 9.482, 12.276], [9.8, 2.844, 7.277], [0.784, 8.275, 18.022], [1.11, 2.305, 9.504], [5.594, 0.103, 7.543], [7.784, 6.099, 13.118], [6.93, 0.974, 13.88], [1.512, 9.627, 8.019], [6.285, 8.936, 10.975], [10.091, 1.973, 8.614], [8.286, 7.006, 9.783], [4.339, 4.002, 9.838], [7.318, 10.379, 5.558], [5.928, -0.138, 10.112], [2.914, 4.484, 10.593], [6.56, 3.206, 12.676], [7.854, 5.862, 6.272], [1.434, 7.113, 6.256], [3.944, 4.71, 15.67], [7.276, 5.896, 10.4], [1.994, 0.681, 5.99], [9.397, 4.352, 7.643], [9.971, 7.884, 17.11], [5.243, 4.129, 16.402], [8.336, 5.666, 11.749], [5.061, 3.293, 17.748], [2.76, 8.564, 9.969], [5.011, 2.874, 6.355], [5.503, 6.865, 6.054], [4.252, 7.87, 6.062], [7.381, 8.426, 9.798], [5.021, 7.99, 11.107], [1.184, 1.448, 10.802], [9.069, 6.907, 8.368], [4.816, 9.271, 5.346], [9.374, 6.81, 10.993], [3.11, 6.12, 10.462], [7.576, 2.982, 11.428], [2.5, 8.381, 8.411], [2.096, 2.129, 6.746], [8.59, 2.023, 6.547], [3.362, 7.569, 11.158], [5.71, 4.23, 5.774], [5.738, 3.947, 9.038], [7.944, 0.314, 12.777], [8.793, 4.086, 11.524], [7.083, 2.623, 14.222], [8.581, 2.961, 14.5], [1.685, 7.072, 7.875], [0.053, 6.23, 6.137], [9.991, 10.393, 6.264], [1.025, 9.971, 6.489], [2.864, 4.015, 12.093], [6.66, 10.376, 8.725], [6.28, 5.552, 6.561], [3.852, 8.416, 7.529], [5.303, 1.534, 5.473], [3.381, 3.003, 6.321], [5.571, 2.79, 7.899], [1.128, 8.597, 5.661], [5.944, 3.044, 15.26], [5.718, 0.02, 5.92], [2.946, 6.941, 5.57], [1.362, 9.761, 21.764], [8.585, 8.446, 20.449], [6.612, 8.425, 23.716], [2.773, 7.37, 20.256], [8.568, 7.407, 18.032], [6.61, 3.178, 23.718], [8.273, 4.49, 21.903], [8.363, 2.852, 25.529], [8.362, 8.104, 25.529], [4.86, 4.292, 24.011], [8.334, 1.825, 21.758], [4.893, 7.058, 21.586], [10.139, 0.813, 21.328], [10.111, 8.426, 23.713], [1.369, 0.41, 25.476], [8.361, 9.541, 24.003], [4.858, 3.26, 19.927], [3.11, 0.796, 21.283], [8.304, 3.226, 20.274], [10.114, 0.452, 23.522], [4.863, 0.41, 25.476], [3.108, 3.179, 23.718], [6.671, 2.174, 19.748], [10.447, 7.437, 20.534], [4.862, 9.54, 24.004], [4.842, 9.801, 21.838], [1.359, 2.85, 25.536], [1.377, 4.948, 21.769], [3.536, 4.78, 19.685], [6.611, 5.702, 23.526], [3.111, 6.956, 25.108], [4.978, 4.51, 21.808], [3.111, 1.703, 25.103], [6.613, 5.944, 21.499], [10.112, 1.706, 25.104], [3.457, 1.928, 19.587], [6.698, 6.512, 18.29], [1.357, 8.103, 25.53], [1.361, 4.291, 24.011], [10.02, 5.699, 21.39], [4.886, 1.868, 21.601], [3.114, 0.456, 23.516], [8.393, 6.987, 21.817], [3.245, 5.754, 21.361], [4.857, 2.85, 25.532], [4.836, 8.548, 20.202], [1.358, 8.786, 19.934], [10.114, 3.175, 23.717], [8.354, 0.413, 25.473], [6.658, 4.924, 19.621], [1.367, 5.663, 25.48], [1.36, 9.542, 24.003], [1.362, 1.79, 21.382], [3.116, 5.706, 23.524], [3.11, 8.43, 23.721], [10.111, 5.702, 23.526], [8.363, 5.662, 25.482], [5.149, 7.7, 18.182], [6.552, 0.721, 21.384], [6.61, 0.453, 23.517], [4.862, 8.1, 25.529], [6.612, 6.954, 25.108], [10.424, 6.684, 16.107], [8.314, 9.775, 21.864], [10.112, 6.958, 25.105], [6.788, 7.472, 20.084], [9.997, -0.622, 19.839], [6.609, 1.705, 25.101], [8.363, 4.292, 24.009], [4.862, 5.659, 25.486], [9.573, 4.767, 19.691], [3.192, -0.673, 19.714], [9.123, 4.442, 16.805], [9.38, 10.32, 13.11], [5.082, 5.532, 13.382], [4.048, 1.597, 12.034], [10.622, 9.519, 10.808], [2.767, 6.354, 17.621], [4.667, 0.545, 17.66], [0.87, 9.098, 14.553], [8.323, 0.542, 17.777], [7.494, 7.971, 15.005], [1.351, 3.338, 19.012], [6.38, 5.338, 16.63], [9.674, 1.999, 19.616], [8.026, 1.413, 11.487], [1.732, 5.611, 14.3], [6.463, -0.581, 19.809], [9.464, 9.167, 16.287], [0.309, 2.48, 13.126]]}, "run_times": ["melt and quench of 2 cells with the learned potential PET-MAD, 64 runs (162 atoms): 3,650 to 7,437 s each on 4 vCPUs (AMD EPYC).", "r²SCAN relaxation, 106 runs (162 atoms): 187 to 972 s each on 16 vCPUs (AMD EPYC, Intel Xeon).", "HSE06 single point, 4 runs (162 atoms): 448 to 1,031 s each on 16 vCPUs (AMD EPYC, Intel Xeon).", "r²SCAN relaxation (162 atoms): 435 s on 16 vCPUs (AMD EPYC)."]}